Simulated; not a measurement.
{"formula": "PuH2Cl6", "space_group": "C2/c", "property": "electric field gradients and quadrupole couplings", "method": {"name": "r²SCAN+rVV10", "program": "dft", "known_error": "In our tests on 74 crystals, none a known magnet or with a U, 83 quadrupole couplings lay typically 10% from the measured ones, but small ones can be far off, and in four salts with nearly degenerate d orbitals Fe's Mössbauer splittings were mostly 1.6 to 3 times too large."}, "notes": ["The gradients are for atoms at rest. Vzz is the tensor's principal value of largest size. A coupling is the size of eQVzz/h, for the isotope's tabulated quadrupole moment Q (Stone, IAEA, INDC(NDS)-0833, 2021). A site's number counts its element's sites in the structure's order.", "Spin–orbit coupling is left out, which can move the gradients at and beside Pu. In our tests it moved some heavy elements' by next to nothing, and Bi's in Bi₂Se₃ by over half.", "The gradients are those of the magnetic state, whose order, uneven filling of the orbitals or slight distortion can give a site a gradient or an asymmetry that the structure's symmetry forbids. Where it makes a site's atoms differ, the largest is given. An NQR line leaves out the hyperfine field of that order, which would split it.", "Our tests had no ²H.", "The remaining notes are on the crystal's structure and ground state.", "A partly filled 5f shell has several states in r²SCAN, and a calculation can end in one that is up to 0.1 eV per atom above the lowest, with another gap and another ranking of the magnetic orders.", "r²SCAN puts the filled 5f levels of plutonium too high and the empty ones too low, so the real gap may be much wider than r²SCAN's, as it was by 1.5 to 2 eV in our tests of three dioxides.", "r²SCAN+rVV10 can choose the wrong magnetic order, or give one to a crystal that really has none."], "caution": "The crystal's structure or ground state is in some doubt; see the notes after the results.", "values": {"sites": {"Pu": {"Vzz_1e21_V_per_m2": null}, "H": {"Vzz_1e21_V_per_m2": 2.45, "asymmetry": 0.0, "isotope": "2H", "quadrupole_coupling_size_MHz": 0.169, "highest_NQR_line_MHz": 0.127}, "Cl1": {"Vzz_1e21_V_per_m2": -5.67, "asymmetry": 0.39, "Vzz_axis": "at 84° to its shortest bond (to Pu)", "isotope": "35Cl", "quadrupole_coupling_size_MHz": 11.2, "highest_NQR_line_MHz": 5.74}, "Cl2": {"Vzz_1e21_V_per_m2": 4.96, "asymmetry": 0.58, "Vzz_axis": "at 21° to its shortest bond (to Pu)", "isotope": "35Cl", "quadrupole_coupling_size_MHz": 9.8, "highest_NQR_line_MHz": 5.17}, "Cl3": {"Vzz_1e21_V_per_m2": 31.2, "asymmetry": 0.05, "Vzz_axis": "towards a neighbouring H", "isotope": "35Cl", "quadrupole_coupling_size_MHz": 61.7, "highest_NQR_line_MHz": 30.8}}}, "structure": {"cell": {"a": 12.373, "b": 11.056, "c": 6.653, "beta": 98.67}, "sites": [["Pu", "4e", 0, 0.1093, 0.25], ["H", "8f", 0.1217, 0.4643, 0.7863], ["Cl", "8f", 0.1164, 0.0731, 0.615], ["Cl", "8f", 0.1272, 0.2583, 0.1344], ["Cl", "8f", 0.1297, 0.4111, 0.6163]], "relaxed_in": "r²SCAN+rVV10", "starting_structure": "a calculated one from the Alexandria database"}, "ground_state": {"method": "r²SCAN+rVV10", "program": "dft", "energy_above_hull_meV_per_atom": 58, "magnetic_order": "ferromagnetic", "kind_of_order_is_decided_in_this_method": false}, "notes_on_the_results": {"notes": ["In 10²¹ V/m², Vzz comes out as −18.4 (asymmetry 0.53) at Pu. That isn't given as a value, since the f shell may be partly filled, and this calculation can't be relied on for which of its orbitals are filled.", "By Löwdin's projections, Cl1's p orbital along the axis of Vzz holds 1.81 electrons, and the two across it 1.72 each on average; Cl2's p orbital along the axis of Vzz holds 1.69 electrons, and the two across it 1.79 each on average; Cl3's p orbital along the axis of Vzz holds 1.38 electrons, and the two across it 1.97 each on average. These counts move charge from anions to cations, so they compare only between sites with like neighbours, and to about 0.03 electron. In our tests such counts followed large changes of a gradient, but not always those of about 10%.", "The remaining notes are on the crystal's structure and ground state.", "The ground state's moments on plutonium are the spins alone, without the orbital moments that spin–orbit coupling brings. The real moments on plutonium, and their order, may be quite different, or they may vanish.", "The magnetic order is undecided, since the lowest states are too close to rank with confidence.", "The magnetic order is in doubt, since the runs that ranked the orders may have filled the orbitals differently."]}, "run_times": {"this_property": ["r²SCAN+rVV10 single point with electric field gradients (18 atoms, 90 k-points, spin-polarised): 1.7 min on 16 vCPUs (Intel Xeon).", "r²SCAN+rVV10 single point (18 atoms, 90 k-points, spin-polarised): 1.9 min on 16 vCPUs (Intel Xeon).", "Together these used 56 vCPU-minutes."]}}